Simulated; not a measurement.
{"formula": "BaAu2SnSe4", "space_group": "I222", "property": "effective masses", "method": {"name": "r²SCAN+rVV10 without spin–orbit coupling or phonons, as the bare bands' conductivity masses, averaged over each edge's carriers at 300 K", "program": "The DFT code and BoltzTraP2 26.3.1", "known_error": "In our tests against HSE06 with spin–orbit coupling, r²SCAN's mean masses were 8% off for the electrons of 12 semiconductors and 13% off for the holes of nine, which were mostly too light."}, "notes": ["A carrier's mass is the harmonic mean over directions.", "The distance to the next band is the least at one k-point, among the states within 0.1 eV of the edge.", "Spin–orbit coupling on its heavy atoms can change the masses markedly.", "Coordinates of k are in the reciprocal axes of the conventional cell."], "caution": "Some of these results are doubtful; see the notes after them.", "values": {"electron_mass_mₑ": 0.45, "electron_masses_by_direction_mₑ": {"along a": 0.35, "along c": 0.51, "along b": 0.53}, "electron_density_of_states_mass_mₑ": 0.66, "effective_density_of_conduction_states_at_300_K_per_cm3": 1.3e+19, "conduction_bottom_at": "Γ", "distance_to_the_next_conduction_band_eV": 1.22, "hole_mass_mₑ": 0.5, "hole_masses_by_direction_mₑ": {"along b": 0.28, "along c": 0.52, "along a": 1.8}, "hole_density_of_states_mass_mₑ": 0.66, "effective_density_of_valence_states_at_300_K_per_cm3": 1.3e+19, "valence_top_at": "zone-boundary point k = (0, 0, 1)", "distance_to_the_next_valence_band_eV": 1.21}, "structure": {"cell": {"a": 6.83, "b": 8.052, "c": 8.375}, "sites": [["Ba", "2a", 0, 0, 0], ["Au", "4j", 0, 0.5, 0.1757], ["Sn", "2c", 0, 0, 0.5], ["Se", "8k", 0.2136, 0.1829, 0.3209]], "relaxed_in": "r²SCAN+rVV10", "starting_structure": "a calculated one, made by putting other elements into a structure from the Materials Project or the Crystallography Open Database and relaxing it with the learned potential PET-OMat"}, "ground_state": {"method": "r²SCAN+rVV10", "program": "dft", "energy_above_hull_meV_per_atom": 22, "magnetic_order": "none"}, "notes_on_the_results": {"notes": ["The conduction band comes within 0.02 eV of its bottom at the zone-boundary point k = (0, 0, 1) too.", "With spin–orbit coupling the conduction bottom is at a point near k = (0.01, 0.01, 1), so the electrons' masses may differ from these.", "The remaining notes are on the crystal's structure and ground state.", "The crystal lies 22 meV per atom above another structure of this formula, one built by analogy with a form of BaAu₂SnS₄, in space group C222_1.", "At its size, the gap in r²SCAN+rVV10 is typically 20 to 40% too narrow, by our tests, and can be under half the real one."]}, "run_times": {"this_property": ["r²SCAN+rVV10 single point with band energies (8 atoms, 108 k-points, bands at 46 k-points): 30 s on 4 vCPUs (AMD EPYC).", "r²SCAN+rVV10 single point with band energies, 5 runs (8 atoms, 108 k-points): from 20 s (bands at 320 k-points) to 26 s (bands at 242 k-points) on 16 vCPUs (AMD EPYC), summing to 1.9 min.", "BoltzTraP2, band interpolation and Boltzmann transport (8 atoms, 2 bands, 585 irreducible k-points): 14 s on 4 vCPUs (AMD EPYC).", "Together these used 33 vCPU-minutes."]}}